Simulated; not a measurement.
{"formula": "Ca3Zn3Te2O12", "space_group": "Ia-3d", "property": "effective masses", "method": {"name": "r²SCAN without spin–orbit coupling or phonons, as the bare bands' conductivity masses, averaged over each edge's carriers at 300 K", "program": "The DFT code and BoltzTraP2 26.3.1", "known_error": "We have no test on bands as narrow as its holes', whose masses depend strongly on the functional, and whose real carriers often hop as small polarons, while in our tests the electrons' masses of 12 semiconductors were 8% off HSE06's."}, "notes": ["The distance to the next band is the least at one k-point, among the states within 0.1 eV of the edge.", "The remaining notes are on the crystal's structure and ground state.", "The gap in r²SCAN is typically 20 to 30% too narrow, by our tests."], "values": {"electron_mass_mₑ": 0.4, "electron_density_of_states_mass_mₑ": 0.39, "effective_density_of_conduction_states_at_300_K_per_cm3": 6.1e+18, "conduction_bottom_at": "Γ", "distance_to_the_next_conduction_band_eV": 1.18, "hole_mass_mₑ": 7.3, "hole_density_of_states_mass_mₑ": 8.4, "effective_density_of_valence_states_at_300_K_per_cm3": 6.1e+20, "valence_top_at": "Γ", "distance_to_the_next_valence_band_eV": 0.0}, "structure": {"cell": {"a": 12.575}, "sites": [["Ca", "24c", 0.125, 0, 0.25], ["Zn", "24d", 0.375, 0, 0.25], ["Te", "16a", 0, 0, 0], ["O", "96h", 0.0268, 0.0499, 0.6429]], "relaxed_in": "r²SCAN", "starting_structure": "a measured one from the Crystallography Open Database"}, "ground_state": {"method": "r²SCAN", "program": "dft", "energy_above_hull_meV_per_atom": 0, "magnetic_order": "none"}, "notes_on_the_results": {"notes": ["Three bands meet at the valence top, to within 5 meV."]}, "run_times": {"this_property": ["r²SCAN single point with band energies, 9 runs (80 atoms, 3×3×3 k-mesh): from 16 s (bands at 8 k-points) to 3.6 min (bands at 160 k-points) on 16 vCPUs (AMD EPYC), summing to 16 min.", "BoltzTraP2, band interpolation and Boltzmann transport (80 atoms, 25 bands, 77 irreducible k-points): 5 s on 4 vCPUs (Intel Xeon).", "Together these used 4.4 vCPU-hours."]}}